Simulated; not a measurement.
{"formula": "La3Bi2Sb", "space_group": "Immm", "property": "Mössbauer parameters", "of": {"nucleus": "121Sb"}, "method": {"name": "r²SCAN+rVV10", "program": "dft", "known_error": "In our tests its isomer shifts missed 16 measured ones by 0.5 mm/s on average, and its quadrupole couplings missed 83 measured ones of various elements, three of them Sb's, by 10% in the median."}, "notes": ["The parameters are for atoms at rest. Velocities are for the γ ray of 37.13 keV. The coupling is eQVzz, for the ground level's tabulated quadrupole moment Q of −543 mb (Stone, IAEA, INDC(NDS)-0833, 2021).", "The isomer shift is against InSb, from the density at the nucleus by a straight line that is fitted to the measured shifts of 16 sites. In our tests that line put InSb itself at +0.47 mm/s, and not at zero. How well it ranks similar crystals hasn't been tested.", "Spin–orbit coupling is left out, which can move the gradients at and beside Bi and Sb. In our tests it moved some heavy elements' by next to nothing, and Bi's in Bi₂Se₃ by over half."], "values": {"sites": {"Sb": {"isomer_shift_mm_per_s": 1.08, "quadrupole_coupling_mm_per_s": -0.29, "Vzz_1e21_V_per_m2": 0.66, "asymmetry": 0.43, "Vzz_axis": "along b (towards a neighbouring La)"}}}, "structure": {"cell": {"a": 4.662, "b": 6.595, "c": 13.988}, "sites": [["La", "2a", 0, 0, 0], ["La", "4i", 0, 0, 0.336], ["Bi", "4j", 0.5, 0, 0.1674], ["Sb", "2d", 0.5, 0, 0.5]], "relaxed_in": "r²SCAN+rVV10", "starting_structure": "a calculated one from the Alexandria database"}, "ground_state": {"method": "r²SCAN+rVV10", "program": "dft", "energy_above_hull_meV_per_atom": 1, "magnetic_order": "none"}, "notes_on_the_results": {"notes": ["By Löwdin's projections, Sb's valence shell holds 1.56 s and 3.93 p electrons, of which the p orbital along the axis of Vzz holds 1.31 electrons, and the two across it 1.31 each on average. These counts move charge from anions to cations, so they compare only between sites with like neighbours, and to about 0.03 electron. In our tests an imbalance of under 0.2 electron followed the gradient poorly. In a few test crystals an s electron was worth about −19 mm/s of shift, and a p electron +1.", "The remaining notes are on the crystal's structure and ground state.", "Spin–orbit coupling takes the ground state's density of states at the Fermi level from 0.08 to 0.14 per eV per atom."]}, "run_times": {"this_property": ["r²SCAN+rVV10 single point with electric field gradients, 2 runs (6 atoms): 11 s (960 k-points) and 17 s (2,000 k-points) on 16 vCPUs (AMD EPYC).", "r²SCAN+rVV10 single point (6 atoms, 432 k-points): 41 s on 4 vCPUs (AMD EPYC).", "Together these used 10 vCPU-minutes."]}}